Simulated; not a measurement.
{"formula": "Ti2Co4Ga3", "space_group": "P-3m1", "property": "magnetic ground state among collinear orders", "method": {"name": "r²SCAN", "program": "dft", "known_error": "On metals of V to Ni other than oxides and halides in our tests, it told rightly whether a magnet has a net moment or is an antiferromagnet in 82 of 96, made strong magnets' net moments 14% too large on average, and gave moments to 13 of 22 that have no magnetic order. Its competing phases and elements may have used any of our builds. Put on one zero, their energies agreed within 0.13 meV per atom in nine of ten, but about one magnetic run in fifty ended in another state."}, "notes": ["The moments are spins alone, and a site's is that within a sphere whose radius is about 0.4 of its atom's shortest bond.", "A label such as Co1 counts that element's sites, in the structure's order.", "The polarisation is averaged over about 0.1 eV.", "Moments that are too large can reverse the polarisation's sign, as they do in iron.", "r²SCAN puts the magnetic metals Cr, Fe and Co too low in energy beside many of their compounds, so one that has been made can seem unstable, most of all where that element is among its competing phases.", "In our tests r²SCAN made most magnetic metals' net moments too large, a few by over half. A weak moment can be several times too large, and even a large one may not be real."], "caution": "Some of these results are doubtful; see the notes after them.", "values": {"magnetic_order": "ferromagnetic", "kind_of_order_is_decided_in_this_method": false, "net_moment_μB_per_formula_unit": 4.87, "magnetisation_T": 0.49, "site_moments_μB": {"Ti": -0.12, "Co1": 1.44, "Co2": 1.28}, "spin_polarisation_at_fermi_level_percent": 31, "list_of_orders": [{"order": "parallel spins", "energy_meV_per_magnetic_atom": 0}, {"order": "spins opposed in all of the Co1–Co1 pairs at 2.36 Å, none of the Co2–Co2 pairs at 2.93 Å and none of the Co1–Co2 pairs at 4.22 Å", "energy_meV_per_magnetic_atom": 10.0}, {"order": "spins opposed in none of the Co1–Co1 pairs at 2.36 Å, all of the Co2–Co2 pairs at 2.93 Å and all of the Co1–Co2 pairs at 4.22 Å", "energy_meV_per_magnetic_atom": 49}]}, "structure": {"cell": {"a": 4.176, "c": 7.633}, "sites": [["Ti", "2d", "1/3", "2/3", 0.2122], ["Co", "2c", 0, 0, 0.3453], ["Co", "2d", "1/3", "2/3", 0.8914], ["Ga", "1a", 0, 0, 0], ["Ga", "2d", "1/3", "2/3", 0.5772]], "relaxed_in": "r²SCAN", "starting_structure": "a calculated one from the Alexandria database"}, "ground_state": {"method": "r²SCAN", "program": "dft", "energy_above_hull_meV_per_atom": 80}, "notes_on_the_results": {"notes": ["By their coarse meshes of k-points, the list's energies can be several meV off.", "The crystal's relaxation began in space group C2/m with 9 atoms in the primitive cell, and ended within 0.03 Å of the higher symmetry of space group P-3m1.", "The magnetic order is undecided, since the lowest states are too close to rank with confidence. One of them has opposed spins and no net moment, and the values are for another.", "This is the lowest state found from 23 collinear starts. The list's distances and energies, per Co, are from rougher runs with fewer k-points, on the structure relaxed from parallel spins. With the two compared states relaxed and with the full k-points, the best other state lies 1.8 meV per Co higher. The list leaves out further states, from +66 up.", "It isn't a half-metal: the minority spin has a gap of 0.56 eV, but the Fermi level lies 0.05 eV above it."]}}